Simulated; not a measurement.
{"formula": "CuPtO2", "space_group": "Pmna", "property": "relaxed structure and formation energy", "method": {"name": "r²SCAN+U (U = 3 eV on Cu)", "program": "dft", "known_error": "On oxides, oxysalts and halides of mono- and divalent Cu in our tests, each left out of the fit of its elements' energies, it missed measured formation enthalpies by 0.02 eV per atom on average. Its competing phases and elements may have used one too. Put on one zero, their energies agreed within 0.13 meV per atom in nine of ten, but about one magnetic run in fifty ended in another state."}, "notes": ["A learned potential took the relaxation's first steps, and DFT finished it. No distortion of lower symmetry was looked for, except any that an order of spins or orbitals brings, so the crystal may be unstable against one.", "The values with spin–orbit coupling rest on a further run, with no atom moved and the spins started along c. All the others leave it out.", "The hull is built from a list of measured and predicted phases of these elements, in the same method. Most of those were relaxed by a learned potential and then loosely by DFT, which in a few left the potential's cell as it was.", "The energies of the metals with a U, and of O₂, F₂ and Cl₂, each have a shift that is fitted to measured formation enthalpies.", "The formation energy is relative to Cu's fitted energy, fcc Pt and O₂'s fitted energy.", "The relaxed crystal is itself among the listed phases, one from the Materials Project.", "Its gap is called direct or indirect in the zone of the magnetic cell, which is twice as large as the crystal's primitive cell and folds its bands.", "In our tests on ten oxides and oxychlorides of divalent Cu, the gap in r²SCAN with a U missed measured ones by 0.4 eV on average, and was from 1.0 too narrow to 0.4 too wide.", "With spin–orbit coupling a gap in r²SCAN+U is usually too narrow, so it needn't be nearer the real one than the gap without.", "r²SCAN+U can choose the wrong magnetic order, or give one to a crystal that really has none.", "Where Cu is beyond divalent, the gap and the moments can be false: r²SCAN with a U gave both to LaCuO₃, whose films are paramagnetic metals (Wang et al., arXiv:2504.07369, 2025)."], "caution": "Some of these results are doubtful; see the notes after them.", "structure": {"cell": {"a": 5.246, "b": 4.231, "c": 4.26}, "sites": [["Cu", "2a", 0, 0, 0], ["Pt", "2c", 0.5, 0.5, 0], ["O", "4g", 0.25, 0.238, 0.25]], "relaxed_in": "r²SCAN+U (U = 3 eV on Cu)", "before_relaxation": {"source": "a calculated one from the Materials Project", "space_group": "Pmna", "cell": {"a": 5.242, "b": 4.243, "c": 4.253}, "sites": [["Cu", "2a", 0, 0, 0], ["Pt", "2c", 0.5, 0.5, 0], ["O", "4g", 0.25, 0.2355, 0.25]]}}, "values": {"formation_energy_eV_per_atom": -0.738, "energy_above_hull_meV_per_atom": 0, "band_gap_eV": 0.9, "gap_is_direct": false, "least_direct_gap_eV": 1.14, "density_g_per_cm3": 10.21, "volume_Å3_per_atom": 11.82, "magnetic_order": "antiferromagnetic", "kind_of_order_is_decided_in_this_method": true, "net_moment_μB_per_formula_unit": 0.0, "formation_energy_with_spin_orbit_eV_per_atom": -0.732, "band_gap_with_spin_orbit_eV": 0.79, "dimensions_of_bonding": 3, "is_polar": false, "nearest_neighbours_Å": {"Cu–O": 1.97, "Pt–O": 2.02}, "neighbours": {"Cu": "4 O at 1.97 Å [CuO₄ square, angles 84 to 96°]", "Pt": "4 O at 2.02 Å [PtO₄ square, angles 81 to 99°]", "O": "2 Cu at 1.97 Å and 2 Pt at 2.02 Å"}, "shortest_distances_of_other_pairs_Å": {"Cu–Pt": 3.0, "Cu–Cu": 3.38, "Pt–Pt": 3.38}, "lowest_mixture_of_other_formulas": [{"formula": "CuPt3O6", "space_group": "Cmmm", "share_of_atoms": 0.5, "formation_energy_eV_per_atom": -0.741, "structure_is_from": "OQMD"}, {"formula": "CuO", "space_group": "C2/c", "share_of_atoms": 0.4, "formation_energy_eV_per_atom": -0.813, "structure_is_from": "the Materials Project"}, {"formula": "Pt", "share_of_atoms": 0.1}], "energy_above_that_mixture_meV_per_atom": -43}, "notes_on_the_results": {"notes": ["Another structure of this formula, one from the Materials Project in space group Pmmm, lies 76 meV per atom above the crystal.", "Occupations of the d shells' natural orbitals, out of 1 for each spin, with U = 3 eV on Cu: Cu, majority 1.00 × 3, 0.99, 0.98 and minority 1.00 × 3, 0.98, 0.40.", "The electrons with a U may settle in several states, and this is the lowest that a search found in this cell."]}, "run_times": {"relaxation_and_ground_state": ["The learned potential PET-MAD, first guess at the structure, which DFT may not use (8 atoms): 14 s on 4 vCPUs (AMD EPYC).", "r²SCAN+U single point, 18 runs: from 6 s (8 atoms, 120 k-points, light settings) to 29 s (16 atoms, 64 k-points, spin-polarised, light settings) on 4 vCPUs (AMD EPYC), summing to 4.6 min.", "r²SCAN+U single point (16 atoms, 180 k-points, spin-polarised): 16 s on 16 vCPUs (AMD EPYC).", "r²SCAN+U search for the lowest filling of the orbitals, 2 runs (spin-polarised, light settings): 9 s (16 atoms, 18 k-points) and 18 s (8 atoms, 36 k-points) on 4 vCPUs (AMD EPYC).", "r²SCAN+U relaxation, 2 runs (spin-polarised): 10 s (8 atoms, 200 k-points, 6 steps) and 20 s (16 atoms, 108 k-points, 5 steps) on 16 vCPUs (AMD EPYC).", "r²SCAN+U single point with band energies, 3 runs (16 atoms, 180 k-points, spin-polarised): from 13 s (bands at 28 k-points) to 27 s (bands at 138 k-points) on 16 vCPUs (AMD EPYC), summing to 54 s.", "r²SCAN+U single point with band energies (16 atoms, 72 k-points, bands at 14 k-points, spin-polarised): 24 s on 4 vCPUs (AMD EPYC).", "r²SCAN+U+SOC single point with band energies, 2 runs (16 atoms, 72 k-points): 78 s (bands at 14 k-points) and 5.7 min (with a search for the band edges over many further k-points) on 16 vCPUs (AMD EPYC).", "Together these used 2.7 vCPU-hours."]}}